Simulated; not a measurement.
{"formula": "C12H19NO2", "space_group": "Cc", "property": "effective masses", "method": {"name": "r²SCAN+rVV10 without spin–orbit coupling or phonons, as the bare bands' conductivity masses, averaged over each edge's carriers at 300 K", "program": "The DFT code and BoltzTraP2 26.3.1"}, "notes": ["A carrier's mass is the harmonic mean over directions.", "The distance to the next band is the least at one k-point, among the states within 0.1 eV of the edge.", "Coordinates of k are in the reciprocal axes of the conventional cell.", "The remaining notes are on the crystal's structure and ground state.", "In a crystal of molecules, the gap in r²SCAN+rVV10 was typically 35 to 45% narrower than by G₀W₀ in our tests."], "values": {"electron_mass_mₑ": 6.0, "electron_masses_by_direction_mₑ": {"at 5° from c": 2.9, "along b": 8.9, "at 5° from the normal to the bc plane": 22}, "electron_density_of_states_mass_mₑ": 10, "effective_density_of_conduction_states_at_300_K_per_cm3": 8.2e+20, "conduction_bottom_at": "zone-boundary point k = (0.5, 0.5, 0)", "distance_to_the_next_conduction_band_eV": 0.0, "hole_mass_mₑ": 7.4, "hole_masses_by_direction_mₑ": {"along c": 3.1, "normal to the bc plane": 16, "along b": 48}, "hole_density_of_states_mass_mₑ": 7.4, "effective_density_of_valence_states_at_300_K_per_cm3": 5.1e+20, "valence_top_at": "zone-boundary point k = (1, 0, 0)", "distance_to_the_next_valence_band_eV": 0.07}, "structure": {"cell": {"a": 14.97, "b": 7.733, "c": 10.786, "beta": 127.61}, "sites": [["C", "4a", 0, 0.0255, 0], ["C", "4a", 0.0202, 0.2972, 0.8243], ["C", "4a", 0.1054, 0.1496, 0.9053], ["C", "4a", 0.1146, 0.0781, 0.0444], ["C", "4a", 0.2545, 0.4728, 0.7904], ["C", "4a", 0.271, 0.2815, 0.4497], ["C", "4a", 0.3362, 0.321, 0.8601], ["C", "4a", 0.3498, 0.1314, 0.5373], ["C", "4a", 0.4064, 0.2492, 0.2857], ["C", "4a", 0.4191, 0.3189, 0.4291], ["C", "4a", 0.4482, 0.3654, 0.8938], ["C", "4a", 0.4554, 0.1753, 0.5519], ["H", "4a", 0.0213, 0.2769, 0.1695], ["H", "4a", 0.0109, 0.011, 0.6067], ["H", "4a", 0.0081, 0.3337, 0.7169], ["H", "4a", 0.0544, 0.4118, 0.8994], ["H", "4a", 0.081, 0.2749, 0.4608], ["H", "4a", 0.082, 0.0442, 0.8228], ["H", "4a", 0.1514, 0.1765, 0.1365], ["H", "4a", 0.1716, 0.033, 0.5948], ["H", "4a", 0.1879, 0.1952, 0.9439], ["H", "4a", 0.1804, 0.4475, 0.7845], ["H", "4a", 0.2253, 0.5018, 0.171], ["H", "4a", 0.3072, 0.0145, 0.4682], ["H", "4a", 0.2976, 0.2105, 0.7806], ["H", "4a", 0.3662, 0.1135, 0.6499], ["H", "4a", 0.3543, 0.2822, 0.9711], ["H", "4a", 0.3515, 0.1354, 0.2419], ["H", "4a", 0.3635, 0.3458, 0.1918], ["H", "4a", 0.4339, 0.3906, 0.7824], ["H", "4a", 0.4889, 0.0627, 0.532], ["O", "4a", 0.019, 0.2813, 0.4677], ["O", "4a", 0.1837, 0.3139, 0.4341], ["N", "4a", 0.3097, 0.3747, 0.3864]], "relaxed_in": "r²SCAN+rVV10", "starting_structure": "a measured one from the Crystallography Open Database"}, "ground_state": {"method": "r²SCAN+rVV10", "program": "dft", "energy_above_hull_meV_per_atom": 91, "magnetic_order": "none"}, "notes_on_the_results": {"notes": ["The conduction band comes within 0.02 eV of its bottom at the zone-boundary point k = (1, 0, 0) too."], "on_the_method": {"known_error": "We have no test on crystals of molecules or on bands as narrow as its electrons' and holes', whose masses depend strongly on the functional, and whose real carriers often hop as small polarons."}}, "run_times": {"this_property": ["r²SCAN+rVV10 single point with band energies, 6 runs (68 atoms, 24 k-points): from 9 s (bands at 1 k-point) to 2.1 min (bands at 320 k-points) on 16 vCPUs (AMD EPYC), summing to 5.9 min.", "BoltzTraP2, band interpolation and Boltzmann transport (68 atoms, 7 bands, 345 irreducible k-points): 5 s on 4 vCPUs (AMD EPYC).", "Together these used 94 vCPU-minutes."]}}